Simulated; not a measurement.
{"formula": "MnRu3", "space_group": "P6_3/mmc", "property": "Bader charges", "method": {"name": "r²SCAN, with Bader's analysis of the density", "program": "our DFT code", "known_error": "In our tests on over 100 crystals, our DFT code's and VASP's mean charges of an element differed by 0.01 e in the median, and by about 0.3 e at most, in perchlorates, where our DFT code's match a calculation with all the electrons."}, "notes": ["A Bader charge is not an oxidation state: in a salt it's usually smaller, and in an alloy it also counts how the atoms share the space.", "Our own script averages the atoms' charges, and gives any maximum of the density on a bond between two like atoms of a non-metal or metalloid to those atoms.", "Electrons between the atoms, as in an electride, count as an atom's unless the density has a maximum there.", "The remaining notes are on the crystal's structure and ground state.", "r²SCAN can give a metal moments that are too large, or that the real one lacks, and can choose the wrong order."], "caution": "The crystal's structure or ground state is in some doubt; see the notes after the results.", "values": {"mean_charges_e": {"Mn": 0.69, "Ru": -0.23}, "mean_basin_volumes_Å3": {"Mn": 9.9, "Ru": 14.7}}, "structure": {"cell": {"a": 5.383, "c": 4.296}, "sites": [["Mn", "2c", "1/3", "2/3", 0.25], ["Ru", "6h", 0.8325, 0.665, 0.25]], "relaxed_in": "r²SCAN", "starting_structure": "a calculated one from the Materials Project"}, "ground_state": {"method": "r²SCAN", "program": "our DFT code", "energy_above_hull_meV_per_atom": 35, "magnetic_order": "ferrimagnetic"}, "notes_on_the_results": {"notes": ["The remaining notes are on the crystal's structure and ground state.", "The ground state leaves out spin–orbit coupling, which is strong on Ru, and can change or remove the moments, and with them the order and any gap."]}, "run_times": {"this_property": ["Our DFT code, r²SCAN single point with Bader charges (8 atoms, 972 k-points, spin-polarised): 81 s on 4 vCPUs (AMD EPYC)."]}}